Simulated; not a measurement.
{"formula": "CaLa2PtAl3Ge2", "space_group": "Amm2", "property": "orbital make-up of the electronic states", "method": {"name": "r²SCAN, with Löwdin's projections of the states", "program": "our DFT code", "known_error": "In our tests on 61 crystals, our DFT code and VASP agreed within 0.05 eV on a centre and 1 point on a share nine times in ten, but another choice of orbitals often changes a share by 10 to 60% of itself, and typically moves a centre by 0.1 eV, or by 0.3 for an early metal's d and 0.7 for a metal's p."}, "notes": ["Our DFT code projects the states on free atoms' orbitals, made orthogonal by Löwdin's method, and our own script averages over energy, so counts and shares are approximate.", "A shell's centre is the mean energy of the middle 80% of its filled states, over all its element's atoms, and its marks are the means around their 10% and 90% points. Its count includes its share of the bonds, so a formally empty shell has one too.", "Energies are from the Fermi level, and states are counted down to −12 eV, or −17 for La 5d, Al 3p, Ge 4s and Ge 4p. A shell may have gaps between its marks, so its centre is a mean and needn't be a level. Weight in a distant band can pull a mark far out, and the centre too.", "Densities of states are of both spins, and are converged to about 5%, except beside narrow peaks and in dips. Those at the Fermi level are averaged over about 0.1 eV, so beside a steep edge they take in its tail.", "The rest of the states lies in shells that aren't named, such as most elements' outer s, or in no orbital, as between the atoms. Most metals' empty p shells aren't projected on, so their neighbours' counts and shares take in part of that weight.", "The empty d shell of Ca is projected on for the shares, and not for the counts.", "The d shells of Ca and La are wide enough to take in part of the neighbours' states, so their weight in the filled states and at the Fermi level can be too high.", "The f shell of La is empty in the free atom, so its count is mixed in from other states, and its weight in the filled states and at the Fermi level depends much on the projection.", "These states are calculated without spin–orbit coupling, which would split Pt 5d."], "structure": {"cell": {"a": 4.361, "b": 12.469, "c": 7.27}, "sites": [["Ca", "2a", 0, 0, 0], ["La", "4d", 0, 0.2091, 0.3782], ["Pt", "2a", 0, 0, 0.593], ["Al", "2b", 0.5, 0, 0.3628], ["Al", "4e", 0.5, 0.111, 0.6977], ["Ge", "4e", 0.5, 0.1626, 0.0876]], "relaxed_in": "r²SCAN", "starting_structure": "a calculated one from the Open Quantum Materials Database"}, "values": {"filled_shells": {"La 5d": {"electrons_per_atom": 2.3, "centre_eV": -2.72, "lower_mark_eV": -7.2, "upper_mark_eV": -0.6}, "La 4f": {"electrons_per_atom": 0.2, "centre_eV": -2.03, "lower_mark_eV": -5.1, "upper_mark_eV": -0.4}, "Pt 5d": {"electrons_per_atom": 8.9, "centre_eV": -4.13, "lower_mark_eV": -5.5, "upper_mark_eV": -2.9}, "Al 3p": {"electrons_per_atom": 2.1, "centre_eV": -3.35, "lower_mark_eV": -7.9, "upper_mark_eV": -0.9}, "Ge 4s": {"electrons_per_atom": 1.4, "centre_eV": -8.6, "lower_mark_eV": -9.4, "upper_mark_eV": -5.3}, "Ge 4p": {"electrons_per_atom": 3.0, "centre_eV": -2.44, "lower_mark_eV": -4.8, "upper_mark_eV": -1.2}}, "states_at_the_fermi_level_per_eV_per_atom": 0.45, "mean_states_per_eV_per_atom_in_ranges_from_the_fermi_level": {"−1.5 to 0 eV": 0.37, "−0.3 to 0 eV": 0.28, "0 to 0.3 eV": 0.49, "0 to 1.5 eV": 0.59}, "shares_at_the_fermi_level_percent": {"La 5d": 34, "Al 3p": 25, "Pt 5d": 9, "Ge 4p": 8, "Ca 3d": 7, "La 4f": 5, "Ge 4s": 3, "the rest": 11}, "states_at_the_fermi_level_per_eV_per_atom_of_its_element": {"Ca 3d": 0.27, "La 5d": 0.68, "La 4f": 0.095, "Pt 5d": 0.38, "Al 3p": 0.34, "Ge 4s": 0.057, "Ge 4p": 0.16}}, "ground_state": {"method": "r²SCAN", "program": "our DFT code", "energy_above_hull_meV_per_atom": 55, "magnetic_order": "none"}, "notes_on_the_results": {"notes": ["Within 1.5 eV of the Fermi level the density of states, per eV and atom and averaged over about 0.1 eV, is highest (1.09) at +1.40 eV. Within 1.5 eV of the Fermi level it is lowest (0.15) at −0.50 eV."]}, "run_times": {"this_property": ["Our DFT code, r²SCAN single point with density of states, 2 runs (9 atoms, 288 k-points, 1,815-point k-mesh for the density of states): 37 to 47 s each on 16 vCPUs (AMD EPYC).", "Of these, the runs added for the analysis of the shells (methods run: r²SCAN) used 13 vCPU-minutes.", "Of these, the runs added for the analysis of the Fermi level (methods run: r²SCAN) used 9.9 vCPU-minutes.", "A calculation may also rest on runs that weren't added for it."]}}